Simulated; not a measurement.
{"formula": "YAg5Se4", "space_group": "Immm", "property": "dielectric response", "method": {"name": "r²SCAN perturbation theory, at 0 K", "program": "dft", "known_error": "In our tests against measurements, in r²SCAN, electronic permittivities were typically 5% off (81 crystals)."}, "notes": ["The remaining notes are on the crystal's structure and ground state.", "r²SCAN puts Cu's and Ag's filled d levels too high, so such a compound's gap is typically 0.6 to 1.1 eV too narrow, and can close."], "caution": "Some of these results are doubtful; see the notes after them.", "structure": {"cell": {"a": 4.197, "b": 7.76, "c": 14.552}, "sites": [["Ag", "2a", 0, 0, 0], ["Ag", "8l", 0, 0.2373, 0.3173], ["Y", "2d", 0.5, 0, 0.5], ["Se", "4h", 0, 0.2609, 0.5], ["Se", "4j", 0.5, 0, 0.3004]], "relaxed_in": "r²SCAN", "starting_structure": "a calculated one from the Alexandria database"}, "values": {"static_permittivity": null, "electronic_permittivity": null, "ionic_permittivity": null, "refractive_index": null, "principal_refractive_indices": null, "birefringence": null, "reflectance_below_the_gap": null, "electronic_polarisability_Å3_per_formula_unit": null, "static_permittivity_tensor": null, "electronic_permittivity_tensor": null, "born_charges_e": null, "infrared_active_frequencies_cm-1": null, "permittivity_that_each_adds": null, "other_optical_frequencies_cm-1": null, "highest_polar_longitudinal_frequency_cm-1": null}, "ground_state": {"method": "r²SCAN", "program": "dft", "energy_above_hull_meV_per_atom": 66, "magnetic_order": "none"}, "notes_on_the_results": {"notes": ["The numbers that follow are only as calculated, and are too unsure to count as results. In r²SCAN the least direct gap is only 0.10 eV, under our limit of 0.3 eV, below which the response to a field may not be converged.", "Electronic permittivity ε∞, with the ions held: 15.90 along a, 9.97 along b and 9.22 along c, with a mean of 11.70. Well below the gap and above the vibrations, the mean gives a refractive index of 3.420, and the birefringence is 0.952. The least direct gap is only 0.10 eV in r²SCAN, whose gaps are usually too narrow, so the electronic permittivity and the figures that grow with it may be too large. In our tests r²SCAN's ε∞ was 7% above measurement in GaAs, but 29% in Cu₂O, whose band edge has d states.", "Born charges in e, as means over directions: Ag1 +1.33 (principal values +0.24, +1.85 and +1.89), Ag2 +1.37 (principal values +1.07, +1.48 and +1.56), Y +4.08 (principal values +2.90, +4.50 and +4.84), Se1 −2.57 (principal values −3.15, −2.56 and −2.00), Se2 −2.88 (principal values −3.08, −3.01 and −2.54).", "The static permittivity is too unsure to count as a result. A vibration at Γ is imaginary, at 24i cm⁻¹, so in r²SCAN the crystal would distort, unless zero-point motion or heat holds it. The ions' response holds only at a minimum. Moving the atoms along the vibration at 24i cm⁻¹ would lower the space group to Imm2. From the electrons and the real vibrations alone, the static permittivity would be 32.8 along a, 17.3 along b and 17.2 along c, with a mean of 22.4. That leaves out a polar vibration that came out imaginary or at zero, so a real crystal's value may be far higher for a field along that vibration's dipole.", "Optical vibrations at Γ, without the longitudinal shift, run from 24i to 180 cm⁻¹, and number 27. Other imaginary ones lie at 11i cm⁻¹. The lowest optical vibration's kinetic energy is 57% Ag, 25% Se and 18% Y, and the highest one's 96% Se. With the field that a long polar wave brings, the highest frequency in any direction is 188 cm⁻¹, and that vibration's kinetic energy is 55% Se, 33% Y and 12% Ag.", "By site, the lowest vibration's kinetic energy is 42% Ag2, 25% Se1, 18% Y and 15% Ag1."]}, "run_times": {"this_property": ["r²SCAN DFPT Γ-point phonons, permittivity and Born charges with their ground state (10 atoms, 192 k-points, 648-point k-mesh for the density and further k-points of its own for the field's response): 4.1 min on 16 vCPUs (Intel Xeon).", "r²SCAN DFPT Γ-point phonons with their ground state (10 atoms, 648 k-points): 82 s on 16 vCPUs (AMD EPYC).", "Together these used 87 vCPU-minutes."]}}